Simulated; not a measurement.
{"formula": "EuCm3(PO4)4", "space_group": "Cm", "property": "band gap", "method": {"name": "HSE06, without phonons or spin–orbit coupling", "program": "dft", "known_error": "We have no test on such magnets, and in our tests on four magnetic dioxides of actinides HSE06 missed the measured gap by 0.3 eV on average."}, "notes": ["Whether the gap is direct is left open, since the calculated cell is nearly 2 copies of a smaller one, whose bands it folds together.", "HSE06 with spin–orbit coupling isn't set up here for magnets.", "Spin–orbit coupling, which is left out, splits a partly filled f shell, and may change this gap markedly.", "The remaining notes are on the crystal's structure and ground state.", "Nearly all the compounds of Cm from which the hull is built are copies of like elements' compounds, so a missing competing phase is likelier than usual.", "r²SCAN puts Eu's filled 4f levels too high, which narrows the gap of a compound of divalent Eu or closes it, and its volume can be 5% too small. It also binds trivalent Eu too weakly, by about 0.6 eV for each Eu atom beyond its usual error, in our test against measurement.", "r²SCAN can choose the wrong magnetic order, or give one to a crystal that really has none."], "caution": "The crystal's structure or ground state is in some doubt; see the notes after the results.", "values": {"band_gap_eV": 2.89, "gap_type": null, "least_direct_gap_eV": null, "band_gap_with_spin_orbit_eV": null}, "structure": {"cell": {"a": 9.389, "b": 7.06, "c": 9.39, "beta": 97.51}, "sites": [["Eu", "2a", -0.0002, 0, -0.0003], ["Cm", "2a", 0.1253, 0, 0.6247], ["Cm", "2a", 0.4999, 0, 0.4994], ["Cm", "2a", 0.625, 0, 0.1236], ["P", "2a", 0.2493, 0, 0.2483], ["P", "2a", 0.3741, 0, 0.8754], ["P", "2a", 0.751, 0, 0.7503], ["P", "2a", 0.875, 0, 0.3739], ["O", "2a", 0.2112, 0, 0.884], ["O", "2a", 0.24, 0, 0.4113], ["O", "2a", 0.3841, 0, 0.7124], ["O", "2a", 0.4123, 0, 0.2397], ["O", "2a", 0.712, 0, 0.3826], ["O", "2a", 0.741, 0, 0.9127], ["O", "2a", 0.8851, 0, 0.2113], ["O", "2a", 0.9144, 0, 0.7428], ["O", "4b", 0.1746, 0.3281, 0.6727], ["O", "4b", 0.1724, 0.1719, 0.1715], ["O", "4b", 0.4514, 0.328, 0.4514], ["O", "4b", 0.4511, 0.1724, 0.952]], "relaxed_in": "r²SCAN", "starting_structure": "a guess, made by putting other elements into another crystal's structure, with its cell estimated from like compounds, by learned potentials and a fit to DFT's volumes"}, "ground_state": {"method": "r²SCAN", "program": "dft", "energy_above_hull_meV_per_atom": 9, "band_gap_eV": 0.32, "magnetic_order": "ferrimagnetic", "kind_of_order_is_decided_in_this_method": false}, "notes_on_the_results": {"notes": ["The remaining notes are on the crystal's structure and ground state.", "Its Eu has a moment of about 6 μB, which marks it as trivalent, or nearly so. The real trivalent ion has no moment in its ground state, since its orbital moment, which is left out here, cancels its spin. r²SCAN also puts its one empty majority-spin 4f level at or just above the Fermi level, which closes any real gap or makes it far too narrow.", "The magnetic order is undecided, since the lowest states are too close to rank with confidence."]}, "run_times": {"this_property": ["HSE06 single point with band energies (24 atoms, 30 k-points, bands at 5 k-points, spin-polarised): 8.8 min on 16 vCPUs (AMD EPYC)."]}}